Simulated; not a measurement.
{"formula": "Na4P2Se6", "space_group": "C2/m", "property": "spin–orbit splittings at the band edges", "method": {"name": "r²SCAN with spin–orbit coupling", "program": "dft", "known_error": "In our tests on 11 semiconductors with no atom heavier than tellurium, r²SCAN's split-off energies were typically 5% under the measured ones (in Carrier and Wei, arXiv:cond-mat/0403409), while its gaps are usually too narrow, and its spin splittings have had only one test against measurement (Sakano et al., arXiv:1205.3005)."}, "notes": ["The bands, and so the gap, were made self-consistent with spin–orbit coupling, with no atom moved.", "The crystal has an inversion, which with time reversal keeps every level twofold, so no band's spins are split.", "Coordinates of k are in the reciprocal axes of the conventional cell.", "The remaining notes are on the crystal's structure and ground state.", "The gap in r²SCAN+rVV10 is typically 20 to 30% too narrow, by our tests."], "structure": {"cell": {"a": 6.981, "b": 11.715, "c": 7.751, "beta": 106.29}, "sites": [["Na", "4g", 0, 0.1618, 0], ["Na", "4h", 0, 0.3196, 0.5], ["P", "4i", 0.4492, 0, 0.8456], ["Se", "4i", 0.2812, 0, 0.2468], ["Se", "8j", 0.2265, 0.3444, 0.2308]], "relaxed_in": "r²SCAN+rVV10", "starting_structure": "a guess, made by putting other elements into another crystal's structure, and relaxing or resizing it with learned potentials"}, "values": {"r²SCAN_gap_without_the_coupling_eV": 2.19, "r²SCAN_gap_with_the_coupling_eV": 2.17, "valence_top_at": "zone-boundary point k = (0, 1, 0)", "conduction_bottom_at": "zone-boundary point k = (0, 0, 0.5)", "valence_spin_splitting_meV": 0, "valence_spin_splitting_coefficient_α_eV_Å": 0, "conduction_spin_splitting_meV": 0, "conduction_spin_splitting_coefficient_α_eV_Å": 0}, "ground_state": {"method": "r²SCAN+rVV10", "program": "dft", "energy_above_hull_meV_per_atom": 0, "magnetic_order": "none"}, "notes_on_the_results": {"notes": ["Without the coupling, neither edge is a threefold level that lies clear of the other bands, so no split-off energy is given."]}, "run_times": {"this_property": ["r²SCAN single point (12 atoms, 30 k-points): 12 s on 4 vCPUs (Intel Xeon).", "r²SCAN single point (12 atoms, 160 k-points): 11 s on 16 vCPUs (Intel Xeon).", "r²SCAN single point with band energies (12 atoms, 30 k-points, bands at 76 k-points): 12 s on 16 vCPUs (Intel Xeon).", "r²SCAN single point with band energies, 2 runs (12 atoms, 30 k-points): 13 s (bands at 10 k-points) and 22 s (bands at 40 k-points) on 4 vCPUs (Intel Xeon).", "r²SCAN+SOC single point with band energies (12 atoms, 30 k-points, with a search for the band edges over many further k-points): 18 s on 16 vCPUs (Intel Xeon).", "Together these used 14 vCPU-minutes."]}}